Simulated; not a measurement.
{"formula": "K2HfBr5Cl", "space_group": "I4mm", "property": "band gap", "method": {"name": "HSE06, without phonons or spin–orbit coupling, but for the values that name the coupling", "program": "dft"}, "notes": ["The change that spin–orbit coupling makes to the gap is from HSE06 made self-consistent with it."], "values": {"band_gap_eV": 4.21, "gap_type": "direct", "valence_top_at": "Γ", "conduction_bottom_at": "Γ", "least_direct_gap_eV": 4.21, "band_gap_with_spin_orbit_eV": 4.05, "least_direct_gap_with_spin_orbit_eV": 4.05}, "structure": {"cell": {"a": 7.416, "c": 10.2}, "sites": [["K", "4b", 0, 0.5, 0], ["Hf", "2a", 0, 0, 0.2524], ["Br", "2a", 0, 0, -0.0022], ["Br", "8c", 0.2485, 0.2485, 0.249], ["Cl", "2a", 0, 0, 0.4903]], "relaxed_in": "r²SCAN+rVV10", "starting_structure": "a calculated one from the Alexandria database"}, "ground_state": {"method": "r²SCAN+rVV10", "program": "dft", "energy_above_hull_meV_per_atom": 18, "band_gap_eV": 3.45, "band_gap_with_spin_orbit_eV": 3.29, "magnetic_order": "none"}, "notes_on_the_results": {"on_the_method": {"known_error": "In our tests on ten ionic halides to which it gave 4 to 6 eV, HSE06 was 1.1 to 2.6 eV narrower than the measured band gap."}}, "run_times": {"this_property": ["HSE06 single point with band energies (9 atoms, 16 k-points, bands at 3 k-points): 7 s on 16 vCPUs (AMD EPYC).", "HSE06 single point (9 atoms, 16 k-points): 10 s on 16 vCPUs (Intel Xeon).", "HSE06+SOC single point (9 atoms, 16 k-points): 43 s on 16 vCPUs (AMD EPYC).", "Together these used 16 vCPU-minutes."]}}